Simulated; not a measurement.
{"formula": "MgGa2O4", "space_group": "Imma", "property": "infrared spectrum", "method": {"name": "r²SCAN, from the harmonic vibrations at Γ and the Born charges", "program": "dft", "known_error": "In our tests of r²SCAN on 200 measured infrared and Raman lines of 41 crystals, half of the frequencies were within 1.6% and nine in ten within 7%, soft ones worst, but no intensity was compared with a measurement."}, "notes": ["By symmetry, the optical modes are 5Ag + 2B1g + 4B2g + 4B3g, seen in Raman spectra alone; 8B1u + 6B2u + 6B3u, seen in infrared spectra alone; and 4Au, seen in neither.", "Only a few kinds of bond are examined in naming a mode's motion, so it may also stretch others.", "The lines are at their harmonic, transverse frequencies. Stability away from Γ wasn't calculated. Intensities are areas, averaged over directions and for a mole of the formula as it's written. A relative one has the largest as 100, and is null where symmetry forbids the line. Brackets give the direction of the field that is absorbed. Only the main shares of the kinetic energy are given.", "The remaining notes are on the crystal's structure and ground state.", "The gap in r²SCAN is typically 20 to 30% too narrow, by our tests."], "caution": "The crystal's structure or ground state is in some doubt; see the notes after the results.", "structure": {"cell": {"a": 5.814, "b": 5.898, "c": 8.241}, "sites": [["Mg", "4c", 0.25, 0.25, 0.25], ["Ga", "4a", 0, 0, 0], ["Ga", "4e", 0, 0.25, 0.6347], ["O", "8h", 0, 0.009, 0.2375], ["O", "8i", 0.2359, 0.25, 0.0003]], "relaxed_in": "r²SCAN", "starting_structure": "a calculated one from the Materials Project"}, "values": {"infrared_active_lines": 20, "strongest_line_cm-1": 380, "its_intensity_km_per_mol": 961, "total_intensity_km_per_mol": 4476, "highest_polar_longitudinal_frequency_cm-1": 752, "lines": [{"frequency_cm-1": 147, "symmetry": "Au", "relative_intensity": null, "raman_active": false, "kinetic_energy": "Ga 87%"}, {"frequency_cm-1": 163, "symmetry": "B2u (∥ b)", "relative_intensity": 2, "raman_active": false, "kinetic_energy": "Ga 75%"}, {"frequency_cm-1": 191, "symmetry": "B3u (∥ a)", "relative_intensity": 3, "raman_active": false, "kinetic_energy": "Mg 54%, Ga 28%, O 18%"}, {"frequency_cm-1": 191, "symmetry": "B2u (∥ b)", "relative_intensity": 0, "raman_active": false, "kinetic_energy": "Ga 92%"}, {"frequency_cm-1": 207, "symmetry": "B3g", "relative_intensity": null, "raman_active": true, "kinetic_energy": "Ga 83%, O 17%"}, {"frequency_cm-1": 210, "symmetry": "B1u (∥ c)", "relative_intensity": 3, "raman_active": false, "kinetic_energy": "Ga 75%, O 15%"}, {"frequency_cm-1": 211, "symmetry": "Ag", "relative_intensity": null, "raman_active": true, "kinetic_energy": "Ga 85%, O 15%"}, {"frequency_cm-1": 211, "symmetry": "B2g", "relative_intensity": null, "raman_active": true, "kinetic_energy": "Ga 86%"}, {"frequency_cm-1": 224, "symmetry": "B3u (∥ a)", "relative_intensity": 10, "raman_active": false, "kinetic_energy": "Ga 53%, O 26%, Mg 21%"}, {"frequency_cm-1": 280, "symmetry": "B1u (∥ c)", "relative_intensity": 1, "raman_active": false, "kinetic_energy": "Ga 71%, Mg 25%"}, {"frequency_cm-1": 302, "symmetry": "Au", "relative_intensity": null, "raman_active": false, "kinetic_energy": "Mg 65%, O 23%"}, {"frequency_cm-1": 340, "symmetry": "B1g", "relative_intensity": null, "raman_active": true, "kinetic_energy": "O 100%", "motion": "stretches Ga–O"}, {"frequency_cm-1": 345, "symmetry": "B2g", "relative_intensity": null, "raman_active": true, "kinetic_energy": "O 100%"}, {"frequency_cm-1": 346, "symmetry": "B3g", "relative_intensity": null, "raman_active": true, "kinetic_energy": "O 100%", "motion": "stretches Ga–O"}, {"frequency_cm-1": 352, "symmetry": "B1g", "relative_intensity": null, "raman_active": true, "kinetic_energy": "O 100%"}, {"frequency_cm-1": 361, "symmetry": "Ag", "relative_intensity": null, "raman_active": true, "kinetic_energy": "O 100%"}, {"frequency_cm-1": 380, "symmetry": "B2u (∥ b)", "relative_intensity": 100, "raman_active": false, "kinetic_energy": "O 78%, Ga 16%", "motion": "stretches Ga–O"}, {"frequency_cm-1": 383, "symmetry": "B3u (∥ a)", "relative_intensity": 36, "raman_active": false, "kinetic_energy": "Ga 43%, O 40%, Mg 17%"}, {"frequency_cm-1": 402, "symmetry": "B1u (∥ c)", "relative_intensity": 29, "raman_active": false, "kinetic_energy": "Ga 57%, O 28%"}, {"frequency_cm-1": 422, "symmetry": "B1u (∥ c)", "relative_intensity": 59, "raman_active": false, "kinetic_energy": "Mg 47%, O 38%"}, {"frequency_cm-1": 432, "symmetry": "B3u (∥ a)", "relative_intensity": 25, "raman_active": false, "kinetic_energy": "O 49%, Mg 43%"}, {"frequency_cm-1": 438, "symmetry": "Au", "relative_intensity": null, "raman_active": false, "kinetic_energy": "O 77%, Mg 23%"}, {"frequency_cm-1": 438, "symmetry": "B2u (∥ b)", "relative_intensity": 0, "raman_active": false, "kinetic_energy": "Mg 54%, Ga 43%"}, {"frequency_cm-1": 455, "symmetry": "B3u (∥ a)", "relative_intensity": 54, "raman_active": false, "kinetic_energy": "O 54%, Mg 44%"}, {"frequency_cm-1": 465, "symmetry": "B2g", "relative_intensity": null, "raman_active": true, "kinetic_energy": "O 88%", "motion": "stretches Ga–O"}, {"frequency_cm-1": 469, "symmetry": "B2u (∥ b)", "relative_intensity": 6, "raman_active": false, "kinetic_energy": "O 84%", "motion": "stretches Ga–O"}, {"frequency_cm-1": 498, "symmetry": "Ag", "relative_intensity": null, "raman_active": true, "kinetic_energy": "O 88%", "motion": "stretches Ga–O"}, {"frequency_cm-1": 510, "symmetry": "B1u (∥ c)", "relative_intensity": 14, "raman_active": false, "kinetic_energy": "Mg 81%"}, {"frequency_cm-1": 519, "symmetry": "B3g", "relative_intensity": null, "raman_active": true, "kinetic_energy": "O 88%", "motion": "stretches Ga–O"}, {"frequency_cm-1": 538, "symmetry": "Au", "relative_intensity": null, "raman_active": false, "kinetic_energy": "O 95%"}, {"frequency_cm-1": 550, "symmetry": "B1u (∥ c)", "relative_intensity": 10, "raman_active": false, "kinetic_energy": "O 97%", "motion": "stretches Ga–O"}, {"frequency_cm-1": 559, "symmetry": "B3u (∥ a)", "relative_intensity": 28, "raman_active": false, "kinetic_energy": "O 85%", "motion": "stretches Ga–O"}, {"frequency_cm-1": 581, "symmetry": "B2g", "relative_intensity": null, "raman_active": true, "kinetic_energy": "O 98%"}, {"frequency_cm-1": 583, "symmetry": "B1u (∥ c)", "relative_intensity": 35, "raman_active": false, "kinetic_energy": "O 86%", "motion": "stretches Ga–O"}, {"frequency_cm-1": 607, "symmetry": "Ag", "relative_intensity": null, "raman_active": true, "kinetic_energy": "O 97%", "motion": "stretches Ga–O"}, {"frequency_cm-1": 621, "symmetry": "B2u (∥ b)", "relative_intensity": 45, "raman_active": false, "kinetic_energy": "O 87%", "motion": "stretches Ga–O"}, {"frequency_cm-1": 642, "symmetry": "B3g", "relative_intensity": null, "raman_active": true, "kinetic_energy": "O 95%", "motion": "stretches Ga–O"}, {"frequency_cm-1": 718, "symmetry": "B1u (∥ c)", "relative_intensity": 2, "raman_active": false, "kinetic_energy": "O 98%", "motion": "stretches Ga–O"}, {"frequency_cm-1": 733, "symmetry": "Ag", "relative_intensity": null, "raman_active": true, "kinetic_energy": "O 100%", "motion": "stretches Ga–O"}]}, "ground_state": {"method": "r²SCAN", "program": "dft", "energy_above_hull_meV_per_atom": 6, "magnetic_order": "none"}, "notes_on_the_results": {"notes": ["The Born charges, as means over directions and each element's atoms, are 2.05 for Mg, 3.06 for Ga and −2.04 for O. A line's dipole needn't follow from the mean Born charges, since their principal values run from −2.66 to −1.61 for O.", "The remaining notes are on the crystal's structure and ground state.", "The crystal lies 6 meV per atom above another structure of this formula, one from OQMD in space group P4_122."]}, "run_times": {"this_property": ["r²SCAN DFPT Γ-point phonons, permittivity and Born charges with their ground state (14 atoms, 4×4×4 k-mesh, further k-points of its own for the field's response): 25 s on 16 vCPUs (AMD EPYC)."]}}